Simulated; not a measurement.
{"formula": "Sc4V2Ge3C3", "space_group": "C2/c", "property": "electric field gradients and quadrupole couplings", "method": {"name": "r²SCAN", "program": "dft", "known_error": "In our tests on 74 crystals, 83 quadrupole couplings of various elements lay typically 10% from the measured ones, and within 25% four times in five, though small ones can be far off."}, "notes": ["The gradients are for atoms at rest. Vzz is the tensor's principal value of largest size. A coupling is the size of eQVzz/h, for the isotope's tabulated quadrupole moment Q (Stone, IAEA, INDC(NDS)-0833, 2021). A site's number counts its element's sites in the structure's order."], "values": {"sites": {"Sc1": {"Vzz_1e21_V_per_m2": 1.19, "asymmetry": 0.43, "isotope": "45Sc", "quadrupole_coupling_size_MHz": 6.32, "highest_NQR_line_MHz": 1.33}, "Sc2": {"Vzz_1e21_V_per_m2": 1.03, "asymmetry": 0.38, "isotope": "45Sc", "quadrupole_coupling_size_MHz": 5.5, "highest_NQR_line_MHz": 1.16}, "V": {"Vzz_1e21_V_per_m2": 3.51, "asymmetry": 0.65, "Vzz_axis": "at 70° to its shortest bond (to C)", "isotope": "51V", "quadrupole_coupling_size_MHz": 4.42, "highest_NQR_line_MHz": 0.905}, "Ge1": {"Vzz_1e21_V_per_m2": -15.9, "asymmetry": 0.08, "isotope": "73Ge", "quadrupole_coupling_size_MHz": 75.2, "highest_NQR_line_MHz": 12.5}, "Ge2": {"Vzz_1e21_V_per_m2": -16.1, "asymmetry": 0.02, "isotope": "73Ge", "quadrupole_coupling_size_MHz": 76.2, "highest_NQR_line_MHz": 12.7}, "C1": {"Vzz_1e21_V_per_m2": -0.51, "asymmetry": 0.67}, "C2": {"Vzz_1e21_V_per_m2": 0.45, "asymmetry": 0.79}}}, "structure": {"cell": {"a": 9.612, "b": 5.584, "c": 13.422, "beta": 104.17}, "sites": [["Sc", "8f", 0.1169, 0.0755, 0.0978], ["Sc", "8f", 0.2124, 0.0872, 0.4022], ["V", "8f", 0.0613, 0.4132, 0.9246], ["Ge", "4e", 0, 0.8518, 0.25], ["Ge", "8f", 0.1353, 0.4493, 0.2482], ["C", "4c", 0.25, 0.25, 0], ["C", "8f", 0.0762, 0.2711, 0.5001]], "relaxed_in": "r²SCAN", "starting_structure": "a calculated one from the Open Quantum Materials Database"}, "ground_state": {"method": "r²SCAN", "program": "dft", "energy_above_hull_meV_per_atom": 28, "magnetic_order": "none"}, "notes_on_the_results": {"notes": ["By Löwdin's projections, V's d orbitals hold 3.80 electrons, and dxy + dx²−y² − (dxz + dyz)/2 − dz² is +0.15, with z along the axis of Vzz. These counts move charge from anions to cations, so they compare only between sites with like neighbours, and to about 0.03 electron. A positive imbalance makes Vzz more positive, but uneven p orbitals, which aren't counted, often outweigh it.", "At Sc1, Sc2, Ge1, Ge2, C1 and C2, a coarser mesh of k-points may change the gradient by up to a quarter, or by 0.04 × 10²¹ V/m² where it is small."]}, "run_times": {"this_property": ["r²SCAN single point with electric field gradients, 2 runs (24 atoms): 25 s (300 k-points) and 62 s (576 k-points) on 16 vCPUs (Intel Xeon).", "r²SCAN single point (24 atoms, 300 k-points): 59 s on 16 vCPUs (Intel Xeon).", "Together these used 39 vCPU-minutes."]}}